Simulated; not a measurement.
{"formula": "Sr8Rh5", "space_group": "Pm-3m", "property": "surface energy and work function", "of": {"face": "(1 0 0)", "terminations": ["4 Sr, with 3 Rh at 1.80 Å beneath it as cut", "2 Rh, with 4 Sr at 1.82 Å beneath it as cut"]}, "method": {"name": "r²SCAN on a slab", "program": "dft", "known_error": "In our r²SCAN tests, work functions were 0.2 eV too low on average and up to 0.7 (37 faces of 16 crystals), and five elements' mean surface energies within 21% of measurement; compounds' are untested."}, "notes": ["The surface stress is rough: in our test on one face of a metal, it went from 0.8 to 1.9 N/m with the mesh and the thickness.", "The cut breaks 15.2 Sr–Rh (3.13 to 3.16 Å), 7.6 Sr–Sr (3.65 Å) and 1.9 Rh–Rh (3.63 Å) bonds per nm², for the two new faces together.", "The slab's two sides differ, so its energy and stress are their means, and any pair of numbers is in the order of the terminations.", "The slab is bare and stoichiometric. A learned potential (PET-OMat) chose its cut and starting positions, from which r²SCAN relaxed it, with its middle held. A reconstruction may have been missed, and no other thickness was tried."], "values": {"mean_surface_energy_J_per_m2": 0.8, "work_function_eV": [2.74, 3.97], "mean_tensile_surface_stress_averaged_over_directions_N_per_m": -1.2, "outer_atoms_move_out_from_slab_middle_A": [{"Sr": -0.05}, {"Rh": {"least": -0.93, "greatest": -0.67}}]}, "structure": {"cell": {"a": 7.251}, "sites": [["Sr", "8g", 0.2517, 0.2517, 0.2517], ["Rh", "1a", 0, 0, 0], ["Rh", "1b", 0.5, 0.5, 0.5], ["Rh", "3c", 0, 0.5, 0.5]], "relaxed_in": "r²SCAN", "starting_structure": "a calculated one from the Materials Project", "slab": {"atoms": 26, "thickness_A": 14.5, "surface_cell": {"a": 7.25, "b": 7.25, "gamma": 90.0}}}, "ground_state": {"method": "r²SCAN", "program": "dft", "energy_above_hull_meV_per_atom": 113, "magnetic_order": "none"}, "notes_on_the_results": {"notes": ["Relaxing forms new Rh–Rh bonds of 2.70 Å in place of severed ones.", "Another cut of this face gives 0.7 J/m², as the mean of its two sides.", "Another cut of this face gives 0.73 J/m²."]}, "run_times": {"this_property": ["The learned potential PET-OMat, first guess at the structure, which DFT may not use (13 atoms): 9 s on 4 vCPUs (Intel Xeon).", "The learned potential PET-OMat, screening and relaxations of candidate slabs, 3 runs (at most 112 atoms): from 82 s (1 face) to 9.2 min (8 faces) on 16 vCPUs, summing to 13 min.", "r²SCAN relaxation in a fixed cell, 8 runs (cell with vacuum): from 32 s (26 atoms, 25 k-points, 4 steps) to 3.1 min (78 atoms, 12 k-points, 6 steps) on 16 vCPUs, summing to 10 min.", "r²SCAN single point, 10 runs: from 21 s (26 atoms, 64 k-points, cell with vacuum) to 2.5 min (78 atoms, 24 k-points, cell with vacuum) on 16 vCPUs (AMD EPYC), summing to 12 min.", "r²SCAN single point, 3 runs (13 atoms): from 67 s (576 k-points) to 2.5 min (624 k-points) on 4 vCPUs (AMD EPYC), summing to 5.7 min.", "Together these used 9.7 vCPU-hours.", "These runs were for 8 cuts of its faces together."]}}